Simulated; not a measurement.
{"formula": "MgV6O5F19", "space_group": "P1", "property": "altermagnetism and spin splitting", "method": {"name": "r²SCAN+U+rVV10 (U = 1 eV on V)", "program": "dft", "known_error": "Its classing of a given order agreed with a second analysis for all 137 antiferromagnets in our tests, so it is as sure as the calculated order and structure."}, "notes": ["In the calculated order, spins are opposed in all of the V5–V6 pairs at 4.75 Å and in none of the V1–V6 pairs at 4.93 Å. An element's sites are numbered as they come in the structure. The real crystal's pattern can be another.", "The remaining notes are on the crystal's structure and ground state.", "In our tests on five chlorides and bromides, the gap in r²SCAN with a U was up to 1.5 eV too narrow. We have tested no fluoride, whose gap may be several eV too narrow.", "r²SCAN+U+rVV10 can choose the wrong magnetic order, or give one to a crystal that really has none.", "A U can give moments to a compound with one d electron that really has none, as it does the metal SrVO₃, and VO₂, whose ions really pair."], "caution": "The crystal's structure or ground state is in some doubt; see the notes after the results.", "values": {"is_altermagnet": false, "largest_spin_moment_within_a_sphere_μB": 0.73}, "structure": {"cell": {"a": 5.367, "b": 5.299, "c": 13.302, "alpha": 78.52, "beta": 89.94, "gamma": 90.36}, "sites": [["Mg", "1a", 0.0075, -0.0055, 0.017], ["V", "1a", 0.2612, 0.3588, 0.8348], ["V", "1a", 0.2894, 0.9233, 0.5144], ["V", "1a", 0.3203, 0.6548, 0.1964], ["V", "1a", 0.6941, 0.8402, 0.8362], ["V", "1a", 0.7533, 0.1741, 0.1983], ["V", "1a", 0.7713, 0.4507, 0.5165], ["O", "1a", 0.4616, 0.6826, 0.508], ["O", "1a", 0.4754, 0.0533, 0.8384], ["O", "1a", 0.477, 0.3792, 0.1999], ["O", "1a", 0.5388, 0.8749, 0.1919], ["O", "1a", 0.5389, 0.5645, 0.8332], ["F", "1a", 0.044, 0.9628, 0.1699], ["F", "1a", 0.0541, 0.264, 0.5224], ["F", "1a", 0.0507, 0.6272, 0.8462], ["F", "1a", 0.2177, 0.3747, 0.7065], ["F", "1a", 0.2755, 0.0845, 0.3874], ["F", "1a", 0.2505, 0.7206, 0.0564], ["F", "1a", 0.265, 0.2596, 0.977], ["F", "1a", 0.2213, 0.6224, 0.3221], ["F", "1a", 0.2696, 0.9065, 0.6458], ["F", "1a", 0.5693, 0.1549, 0.5235], ["F", "1a", 0.7371, 0.4481, 0.6461], ["F", "1a", 0.7935, 0.0581, 0.3267], ["F", "1a", 0.7587, 0.7644, 0.9768], ["F", "1a", 0.7547, 0.2239, 0.0561], ["F", "1a", 0.7447, 0.5292, 0.3843], ["F", "1a", 0.7979, 0.9264, 0.711], ["F", "1a", 0.9694, 0.1163, 0.8635], ["F", "1a", 0.9666, 0.4549, 0.1894], ["F", "1a", 0.9806, 0.7667, 0.5095]], "relaxed_in": "r²SCAN+U+rVV10 (U = 1 eV on V)", "starting_structure": "a calculated one from the Materials Project"}, "ground_state": {"method": "r²SCAN+U+rVV10", "program": "dft", "energy_above_hull_meV_per_atom": 39, "magnetic_order": "antiferromagnetic"}, "notes_on_the_results": {"notes": ["It isn't an altermagnet, since a translation takes one spin's atoms to the other's, which makes the two spins' bands the same at every k-point. None of the orders that were searched is one.", "The remaining notes are on the crystal's structure and ground state.", "The crystal's relaxation moved far from the starting structure."]}}